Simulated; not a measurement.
{"formula": "KGaBr4", "space_group": "R3c", "property": "relaxed structure and formation energy", "method": {"name": "r²SCAN+rVV10", "program": "dft"}, "notes": ["A learned potential took the relaxation's first steps, and DFT finished it. No distortion of lower symmetry was looked for, except any that an order of spins or orbitals brings, so the crystal may be unstable against one.", "The hull is built from a list of measured and predicted phases of these elements, in the same method. Most of those were relaxed by a learned potential and then loosely by DFT, which in a few left the potential's cell as it was.", "A label such as Br1 counts that element's sites, in the structure's order.", "The formation energy is relative to bcc K, α-Ga and solid Br₂.", "The gap of a halide in r²SCAN+rVV10 is typically 25 to 35% too narrow, by our tests."], "structure": {"cell": {"a": 21.705, "c": 8.762}, "sites": [["K", "18b", 0.0077, 0.2116, 0], ["Ga", "18b", 0.0114, 0.2015, 0.517], ["Br", "18b", 0.0352, 0.12, 0.3968], ["Br", "18b", 0.0485, 0.4905, 0.3282], ["Br", "18b", 0.0662, 0.3884, 1.0015], ["Br", "18b", 0.1933, 0.4414, 0.3487]], "relaxed_in": "r²SCAN+rVV10", "before_relaxation": {"source": "a calculated one from the Materials Project", "space_group": "R3c", "cell": {"a": 22.327, "c": 8.829}, "sites": [["K", "18b", 0.0095, 0.2074, 0], ["Ga", "18b", 0.0087, 0.203, 0.5107], ["Br", "18b", 0.0318, 0.1235, 0.3903], ["Br", "18b", 0.0506, 0.4881, 0.3207], ["Br", "18b", 0.0683, 0.3869, 0.9947], ["Br", "18b", 0.1899, 0.4383, 0.3421]]}}, "values": {"formation_energy_eV_per_atom": -1.351, "energy_above_hull_meV_per_atom": 0, "cohesive_energy_eV_per_atom": 3.0, "band_gap_eV": 4.17, "gap_is_direct": true, "least_direct_gap_eV": 4.17, "density_g_per_cm3": 3.58, "volume_Å3_per_atom": 33.1, "magnetic_order": "none", "dimensions_of_bonding": 3, "is_polar": true, "nearest_neighbours_Å": {"Ga–Br": 2.33, "K–Br": 3.27}, "neighbours": {"K": "8 Br at 3.27 to 3.73 Å [1 more Br at 4.19 Å]", "Ga": "4 Br (1 at 2.33, 1 at 2.34 and 2 at 2.35 Å) [GaBr₄ tetrahedron]", "Br1": "1 Ga at 2.33 Å and 1 K at 3.30 Å", "Br2": "1 Ga at 2.35 Å and 3 K (1 at 3.48, 1 at 3.56 and 1 at 3.73 Å)", "Br3": "1 Ga at 2.35 Å and 2 K at 3.27 and 3.39 Å", "Br4": "1 Ga at 2.34 Å and 2 K at 3.33 and 3.40 Å"}, "lowest_mixture_of_other_formulas": [{"formula": "GaBr3", "space_group": "P2_1/c", "share_of_atoms": 0.667, "formation_energy_eV_per_atom": -0.912, "structure_is_from": "the Materials Project"}, {"formula": "KBr", "space_group": "Fm-3m", "share_of_atoms": 0.333, "formation_energy_eV_per_atom": -1.979, "structure_is_from": "the Materials Project"}], "energy_above_that_mixture_meV_per_atom": -84}, "notes_on_the_results": {"notes": ["Another structure of this formula, one built by analogy with a form of KInBr₄, in space group Pnna, is level with the crystal, and its volume is about 2% smaller.", "The relaxed crystal is itself among the listed phases, one from the Materials Project, and the Materials Project or the COD lists a sample in its space group.", "No moments survive from a start with parallel spins.", "The band gap is direct, at Γ."], "on_the_method": {"known_error": "On compounds with a large volume per atom in our tests, it missed measured formation enthalpies by 0.06 eV per atom and volumes by 1.7% on average. Its competing phases and elements may have used any of our builds. Put on one zero, their energies agreed within 0.13 meV per atom in nine of ten, but about one magnetic run in fifty ended in another state."}}, "run_times": {"relaxation_and_ground_state": ["The learned potential PET-MAD, first guess at the structure, which DFT may not use (36 atoms): 12 s on 4 vCPUs (Intel Xeon).", "r²SCAN+rVV10 single point, 2 runs (36 atoms): 15 s (45 k-points) and 20 s (7 k-points, spin-polarised) on 16 vCPUs (AMD EPYC).", "r²SCAN+rVV10 relaxation (36 atoms, 7 k-points, 6 steps): 25 s on 16 vCPUs (AMD EPYC).", "r²SCAN+rVV10 single point with band energies, 2 runs (36 atoms, 3×3×3 k-mesh): 19 s (bands at 3 k-points) and 41 s (bands at 26 k-points) on 16 vCPUs (AMD EPYC).", "Together these used 33 vCPU-minutes."]}}